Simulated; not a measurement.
{"formula": "Pd3AuSb", "space_group": "C2/c", "property": "electric field gradients and quadrupole couplings", "method": {"name": "r²SCAN", "program": "our DFT code", "known_error": "These runs use's own PAW data, which differ from the ground state's."}, "notes": ["The gradients are for atoms at rest. Vzz is the tensor's principal value of largest size. A coupling is the size of eQVzz/h, for the isotope's tabulated quadrupole moment Q (Stone, IAEA, INDC(NDS)-0833, 2021). A site's number counts its element's sites in the structure's order.", "Spin–orbit coupling is left out, which can move the gradients at and beside Au and Sb. In our tests it moved some heavy elements' by next to nothing, and Bi's in Bi₂Se₃ by over half."], "caution": "Some of these results are doubtful; see the notes after them.", "structure": {"cell": {"a": 4.758, "b": 14.869, "c": 4.762, "beta": 96.9}, "sites": [["Pd", "4e", 0, 0.0523, 0.25], ["Pd", "4e", 0, 0.2493, 0.25], ["Pd", "4e", 0, 0.4463, 0.25], ["Au", "4e", 0, 0.8531, 0.25], ["Sb", "4e", 0, 0.6399, 0.25]], "relaxed_in": "r²SCAN", "starting_structure": "a calculated one from the Alexandria database"}, "values": {"sites": {"Pd1": {"Vzz_1e21_V_per_m2": 5.03, "asymmetry": 0.18, "isotope": "105Pd", "quadrupole_coupling_size_MHz": 80.3, "highest_NQR_line_MHz": 23.9}, "Pd2": {"Vzz_1e21_V_per_m2": -4.01, "asymmetry": 0.72, "isotope": "105Pd", "quadrupole_coupling_size_MHz": 64.0, "highest_NQR_line_MHz": 17.7}, "Pd3": {"Vzz_1e21_V_per_m2": -3.94, "asymmetry": 1.0, "isotope": "105Pd", "quadrupole_coupling_size_MHz": 62.9, "highest_NQR_line_MHz": 16.7}, "Au": {"Vzz_1e21_V_per_m2": 4.37, "asymmetry": 0.2, "Vzz_axis": "at 56° to its shortest bond (to Pd)", "isotope": "197Au", "quadrupole_coupling_size_MHz": 57.8, "highest_NQR_line_MHz": 29.1}, "Sb": {"Vzz_1e21_V_per_m2": 3.9, "asymmetry": 0.69, "isotope": "121Sb", "quadrupole_coupling_size_MHz": 51.3, "highest_NQR_line_MHz": 14.3}}}, "ground_state": {"method": "r²SCAN", "program": "our DFT code", "energy_above_hull_meV_per_atom": 76, "magnetic_order": "none"}, "notes_on_the_results": {"notes": ["By Löwdin's projections in our DFT code, Au's d orbitals hold 9.74 electrons, and dxy + dx²−y² − (dxz + dyz)/2 − dz² is +0.01, with z along the axis of Vzz. These counts move charge from anions to cations, so they compare only between sites with like neighbours, and to about 0.03 electron. A positive imbalance makes Vzz more positive, but uneven p orbitals, which aren't counted, often outweigh it.", "The gradient at Pd1, Pd2 and Pd3 is what is left of large parts that cancel. In our repeats of gradients over 0.3 × 10²¹ V/m² that passed our other checks, our DFT code's and VASP's sizes differed by over a quarter at 3 of 36 sites of Pd.", "The gradient at Au is less sure than the known error says. Those of linear gold(I) were 11 to 38% too small, and those of square-planar gold(III) up to 1.9 mm/s off, most of all where the measured one is near zero.", "At Pd1, Pd2, Pd3 and Sb, a coarser mesh of k-points may change the gradient by up to a quarter, or by 0.04 × 10²¹ V/m² where it is small.", "Where the asymmetry is near 1, Vzz's sign and axis say little."]}, "run_times": {"this_property": ["Our DFT code, r²SCAN single point with electric field gradients (10 atoms, 2,496 k-points): 78 s on 16 vCPUs (Intel Xeon).", "Our DFT code, r²SCAN single point with electric field gradients on a coarser k-mesh as a check (10 atoms, 1,323 k-points): 67 s on 16 vCPUs (Intel Xeon).", "Our DFT code, r²SCAN single point (10 atoms, 525 k-points): 13 s on 16 vCPUs (AMD EPYC).", "Together these used 42 vCPU-minutes."]}}